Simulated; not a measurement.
{"formula": "Rb4OsO4", "space_group": "C2/m", "property": "band gap", "method": {"name": "HSE06, without phonons or spin–orbit coupling", "program": "dft", "known_error": "In our one test on a magnet of a 4d or 5d metal HSE06's gap was about 2 eV wider than the measured one, and in 44 magnetic insulators of 3d metals it missed by 0.7 eV on average."}, "notes": ["Whether the gap is direct is judged in the zone of the magnetic cell, which is twice as large as the crystal's primitive cell and folds its bands.", "Spin–orbit coupling, which is left out, may change this gap.", "An atomic sphere holds only a third to three quarters of a 4d or 5d ion's spin.", "The remaining notes are on the crystal's structure and ground state.", "The magnetic orders were compared without spin–orbit coupling, which is strong on Os, and can change which is lowest.", "r²SCAN can choose the wrong magnetic order, or give one to a crystal that really has none."], "values": {"band_gap_eV": 2.12, "gap_type": "indirect", "least_direct_gap_eV": 2.17, "band_gap_with_spin_orbit_eV": null, "sizes_of_the_largest_moments_within_atomic_spheres_μB": {"Os": 0.85, "O": 0.14}}, "structure": {"cell": {"a": 9.755, "b": 6.486, "c": 6.407, "beta": 107.14}, "sites": [["Rb", "4i", 0.1909, 0, 0.5871], ["Rb", "4i", 0.3778, 0, 0.1424], ["Os", "2a", 0, 0, 0], ["O", "8j", 0.1047, 0.2063, 0.1912]], "relaxed_in": "r²SCAN", "starting_structure": "a calculated one, made by putting other elements into a structure from the Materials Project or the Crystallography Open Database and relaxing it with the learned potential PET-OMat"}, "ground_state": {"method": "r²SCAN", "program": "dft", "energy_above_hull_meV_per_atom": 0, "band_gap_eV": 0.92, "band_gap_with_spin_orbit_eV": 0.83, "magnetic_order": "antiferromagnetic"}, "notes_on_the_results": {"notes": ["HSE06 with spin–orbit coupling isn't set up here for magnets. The change that the coupling makes in r²SCAN would leave a gap of 2.03 eV, but what it does to this partly filled shell there needn't hold in HSE06."]}, "run_times": {"this_property": ["HSE06 single point with band energies (18 atoms, 24 k-points, bands at 5 k-points, spin-polarised): 47 s on 16 vCPUs (Intel Xeon 6975P-C)."]}}